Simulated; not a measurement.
{"formula": "TiPd6Au2", "space_group": "Fmmm", "property": "Mössbauer parameters", "of": {"nucleus": "197Au"}, "method": {"name": "r²SCAN", "program": "dft", "known_error": "Those of linear gold(I) were 11 to 38% too small, and those of square-planar gold(III) up to 1.9 mm/s off, most of all where the measured one is near zero."}, "notes": ["Spin–orbit coupling is left out, which can move the gradients at and beside Au. In our tests it moved some heavy elements' by next to nothing, and Bi's in Bi₂Se₃ by over half."], "caution": "The crystal's structure or ground state is in some doubt; see the notes after the results.", "values": {"sites": {"Au": {"isomer_shift_mm_per_s": null, "quadrupole_splitting_mm_per_s": -0.98, "Vzz_1e21_V_per_m2": -9.27, "asymmetry": 0.02, "Vzz_axis": "along b"}}}, "structure": {"cell": {"a": 4.034, "b": 11.489, "c": 11.972}, "sites": [["Ti", "4a", 0, 0, 0], ["Pd", "8h", 0, 0.3376, 0], ["Pd", "16m", 0, 0.1661, 0.1615], ["Au", "8i", 0, 0, 0.3345]], "relaxed_in": "r²SCAN", "starting_structure": "a calculated one from the Alexandria database"}, "ground_state": {"method": "r²SCAN", "program": "dft", "energy_above_hull_meV_per_atom": 11, "magnetic_order": "none"}, "notes_on_the_results": {"notes": ["The parameters are for atoms at rest. Velocities are for the γ ray of 77.3 keV. The splitting has the sign of eQVzz, for the ground level's tabulated quadrupole moment Q of +547 mb (Stone, IAEA, INDC(NDS)-0833, 2021).", "At Au the isomer shift comes out as +2.17 mm/s.", "By Löwdin's projections in the DFT code, Au's d orbitals hold 9.66 electrons, and dxy + dx²−y² − (dxz + dyz)/2 − dz² is −0.03, with z along the axis of Vzz. These counts move charge from anions to cations, so they compare only between sites with like neighbours, and to about 0.03 electron. A positive imbalance makes Vzz more positive, but uneven p orbitals, which aren't counted, often outweigh it.", "The isomer shift is against a source in Pt, from the density at the nucleus by a straight line that is fitted to the measured shifts of 12 sites. It misses those by nearly a fifth of their range, so the shift isn't given as a value.", "The remaining notes are on the crystal's structure and ground state.", "Another structure of this formula, one built by analogy with a form of ZrPd₆Au₂, in space group P4_2/mnm, lies 11 meV per atom below the crystal."]}, "run_times": {"this_property": ["r²SCAN single point with electric field gradients (9 atoms, 3,000 k-points): 39 s on 16 vCPUs (Intel Xeon).", "r²SCAN single point with electric field gradients on a coarser k-mesh as a check (9 atoms, 1,536 k-points): 91 s on 4 vCPUs (Intel Xeon).", "r²SCAN single point (9 atoms, 648 k-points): 52 s on 4 vCPUs (Intel Xeon).", "Together these used 20 vCPU-minutes."]}}